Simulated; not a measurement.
{"formula": "Zr3FeIr2Ga2Al", "space_group": "Cm", "property": "orbital make-up of the electronic states", "method": {"name": "r²SCAN, with Löwdin's projections of the states", "program": "our DFT code", "known_error": "In our tests on 61 crystals, our DFT code and VASP agreed within 0.05 eV on a centre and 1 point on a share nine times in ten, but another choice of orbitals often changes a share by 10 to 60% of itself, and typically moves a centre by 0.1 eV, or by 0.3 for an early metal's d and 0.7 for a metal's p."}, "notes": ["Our DFT code projects the states on free atoms' orbitals, made orthogonal by Löwdin's method, and our own script averages over energy, so counts and shares are approximate.", "A shell's centre is the mean energy of the middle 80% of its filled states, over all its element's atoms, and its marks are the means around their 10% and 90% points. Its count includes its share of the bonds, so a formally empty shell has one too.", "Energies are from the Fermi level, and states are counted down to −12 eV, or −17 for Zr 4d, Ga 4s, Ga 4p and Al 3p. A shell may have gaps between its marks, so its centre is a mean and needn't be a level. Weight in a distant band can pull a mark far out, and the centre too.", "Densities of states are of both spins, and are converged to about 5%, except beside narrow peaks and in dips. Those at the Fermi level are averaged over about 0.1 eV, so beside a steep edge they take in its tail.", "The rest of the states lies in shells that aren't named, such as most elements' outer s, or in no orbital, as between the atoms. Most metals' empty p shells aren't projected on, so their neighbours' counts and shares take in part of that weight.", "These states are calculated without spin–orbit coupling, which would split Ir 5d.", "The remaining notes are on the crystal's structure and ground state.", "r²SCAN puts the magnetic metals Cr, Fe and Co too low in energy beside many of their compounds, so one that has been made can seem unstable, most of all where that element is among its competing phases.", "r²SCAN can give a metal moments that are too large, or that the real one lacks, and can choose the wrong order."], "caution": "The crystal's structure or ground state is in some doubt; see the notes after the results.", "structure": {"cell": {"a": 14.712, "b": 6.42, "c": 7.384, "beta": 119.92}, "sites": [["Zr", "4b", 0, 0.2471, 0], ["Zr", "4b", 0.1177, 0.2528, 0.6129], ["Zr", "4b", 0.3065, 0.2512, 0.2259], ["Fe", "4b", 0.3078, 0.2936, 0.6126], ["Ir", "2a", 0.14, 0, 0.9434], ["Ir", "2a", 0.4717, 0, 0.2826], ["Ir", "2a", 0.6362, 0, 0.94], ["Ir", "2a", 0.9756, 0, 0.2856], ["Ga", "2a", 0.1776, 0, 0.3503], ["Ga", "2a", 0.3088, 0, 0.8759], ["Ga", "2a", 0.6653, 0, 0.3279], ["Ga", "2a", 0.808, 0, 0.8976], ["Al", "2a", 0.4383, 0, 0.6128], ["Al", "2a", 0.9505, 0, 0.6134]], "relaxed_in": "r²SCAN", "starting_structure": "a calculated one from the Open Quantum Materials Database"}, "values": {"filled_shells": {"Zr 4d": {"electrons_per_atom": 3.0, "centre_eV": -2.66, "lower_mark_eV": -5.7, "upper_mark_eV": -0.5}, "Fe 3d": {"electrons_per_atom": 6.8, "centre_eV": -2.23, "lower_mark_eV": -3.8, "upper_mark_eV": -0.7}, "Ir 5d": {"electrons_per_atom": 7.9, "centre_eV": -3.19, "lower_mark_eV": -4.6, "upper_mark_eV": -1.6}, "Ga 4s": {"electrons_per_atom": 1.2, "centre_eV": -6.92, "lower_mark_eV": -8.8, "upper_mark_eV": -2.6}, "Ga 4p": {"electrons_per_atom": 2.4, "centre_eV": -2.98, "lower_mark_eV": -6.2, "upper_mark_eV": -0.6}, "Al 3p": {"electrons_per_atom": 2.3, "centre_eV": -3.0, "lower_mark_eV": -6.1, "upper_mark_eV": -0.6}}, "states_at_the_fermi_level_per_eV_per_atom": 0.26, "mean_states_per_eV_per_atom_in_ranges_from_the_fermi_level": {"−1.5 to 0 eV": 0.69, "−0.3 to 0 eV": 0.42, "0 to 0.3 eV": 0.27, "0 to 1.5 eV": 0.51}, "shares_at_the_fermi_level_percent": {"Zr 4d": 33, "Fe 3d": 23, "Ir 5d": 16, "Ga 4p": 13, "Al 3p": 7, "Ga 4s": 1, "the rest": 7}, "states_at_the_fermi_level_per_eV_per_atom_of_its_element": {"Zr 4d": 0.26, "Fe 3d": 0.53, "Ir 5d": 0.19, "Ga 4s": 0.017, "Ga 4p": 0.15, "Al 3p": 0.16}}, "ground_state": {"method": "r²SCAN", "program": "our DFT code", "energy_above_hull_meV_per_atom": 55, "magnetic_order": "ferromagnetic", "kind_of_order_is_decided_in_this_method": false}, "notes_on_the_results": {"notes": ["Within 1.5 eV of the Fermi level the density of states, per eV and atom and averaged over about 0.1 eV, is highest (0.87) at −0.75 eV. Within 1.5 eV of the Fermi level it is lowest (0.24) at +0.05 eV.", "The remaining notes are on the crystal's structure and ground state.", "The crystal's relaxation began in space group Amm2 with 9 atoms in the primitive cell, and didn't keep that symmetry.", "The magnetic order is undecided, since an order that lay near or below parallel spins in rougher runs has no final run on this structure."]}, "run_times": {"this_property": ["Our DFT code, r²SCAN single point with density of states (36 atoms, 100 k-points, 567-point k-mesh for the density of states, spin-polarised): 41 min on 16 vCPUs (AMD EPYC)."]}}